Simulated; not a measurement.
{"fragment": "CHCHCHCCH", "formula": "C5H4", "face": "NiSi₂(111)", "about": "Part of a network of reactions for the thermal atomic layer deposition of NiSi2 on itself. The slab was cut from the crystal at rev-vdW-DF2's lattice (a = 5.437 Å), and is 10.9 Å thick, with its lowest 50% of atoms held and Si outermost. In rev-vdW-DF2 it had the lowest surface energy of 18 endings of 9 low-index faces that aren't polar, each in its smallest cell, at chemical potentials midway between those of the film's equilibria with its two neighbouring solids. In rev-vdW-DF2's tests of this slab with Cl, CO and an adatom, a finer k-mesh than the energies' moved an energy of adsorption by up to 0.02 eV (2.5%), a wider cell (where the site was the same) by 0.009 eV (1.1%), and more held layers by 0.01 eV (1.2%), where the percentages are of those energies' mean size.", "method": "Plane-wave PAW DFT. rev-vdW-DF2 made the structures and vibrations, from starts that learned potentials proposed, and r²SCAN+rVV10, optB88-vdW and RPBE are single points on those structures. optB88-vdW is close kin to rev-vdW-DF2, so their agreement shows little, and RPBE has no dispersion, so it binds large fragments too weakly. A star marks what is adsorbed. Each fragment is alone in its cell on a clean face, where a film that grows is crowded and rough. Energies are electronic, with no zero-point energy unless they say so. The slab is Ni36Si72, with its lowest 54 atoms held, in a cell of 1.15 nm² by 27.5 Å, with a dipole correction. Its k-mesh is 2×2 shifted for structures and 3×3 shifted for energies, which are extrapolated from a Gaussian smearing of 0.2 eV. Each energy had a search for lower electronic states. rev-vdW-DF2's also tested for a magnet, and the other methods have spin only where it found one. Free molecules and solids were relaxed in rev-vdW-DF2 too, in cells and meshes of their own, and each method has one cutoff for them and the slab. Atoms count as bonded within 1.22 times the sum of their covalent radii plus 0.1 Å, and hollows of different stacking aren't told apart. Wavenumbers are with the slab held still, so by the reduced mass the stretch of a bond to one of its atoms is too low, by up to about half where that atom is much the lighter.", "search": "The learned potential PET-MAD relaxed 112 starts, which were made by docking it at random sites. It then tried 96 changes to the lowest. Another learned potential relaxed 144 more starts. DFT relaxed 5 of the proposed structures.", "known_errors": ["Against 9 binding energies of H, O and small molecules on Ru, Rh and Ir, derived from measurements, the mean absolute error was 0.33 eV (29% of the mean size) in rev-vdW-DF2, 0.49 (43%) in r²SCAN+rVV10, 0.33 (29%) in optB88-vdW and 0.29 (25%) in RPBE. In rev-vdW-DF2, all of them were too strong. RPBE's error is mostly that of NH₃ and two alkanes, which it binds too weakly or not at all. In rev-vdW-DF2, 7 differences between them of over 0.2 eV (0.61 on average) were 25% off, and 100% had the right sign. So rev-vdW-DF2 missed our pass mark (0.2 eV and 25%, with differences under 50% off and 85% right in sign). Trends between faces are barely tested. No measured case had a halogen, a precursor or a large ligand, or was on Mo or a compound.", "A random 75 early fragments were searched again, about three times as hard and from another seed. In rev-vdW-DF2 that found a state over 0.1 eV lower (3% of a mean formation energy) in 6 of them, by at most 0.8 eV. The larger ones among them had had about 50 to 65 starts on PET-MAD, where later ones have 112."], "first_starts_that_became_something_else_on_PET-MAD": {"CHCCHCCH* + H*": 2, "cyclo[CCCH2CHCH]*": 1, "cyclo[CH(CCH)CHCH]*": 1}, "formation_energy_eV": {"reaction": "5 CH4(g) → CHCHCHCCH* + 8 H2(g)", "rev-vdW-DF2": 6.29, "r²SCAN+rVV10": 6.95, "optB88-vdW": 6.24, "RPBE": 7.83, "range": "1.59 eV, 23% of their mean size (0.71 eV without RPBE)", "signs": "agree"}, "in_rev-vdW-DF2": {"bonded": "C to 1 Ni and 1 Si (×3)", "bonds_to_the_slab_Å": {"C1–Si(s)": [1.88], "C1–Ni(s)": [2.15], "C3–Si(s)": [1.89], "C3–Ni(s)": [2.26], "C8–Si(s)": [1.87], "C8–Ni(s)": [2.13]}, "own_bonds_Å": {"C1–H2": 1.1, "C1–C3": 1.42, "C3–C4": 1.45, "C4–H5": 1.1, "C4–C6": 1.37, "C6–H7": 1.1, "C6–C8": 1.45, "C8–H9": 1.1}, "bader_charge_e": -2.24, "bader_charges_e": {"C1": -0.79, "H2": 0.04, "C3": -0.7, "C4": -0.04, "H5": 0.03, "C6": -0.01, "H7": 0.03, "C8": -0.83, "H9": 0.03}, "work_function_eV": {"clean": 4.74, "with_it": 4.37}, "d_band_centre_of_the_bonded_atoms_when_clean_eV": -2.67, "largest_move_of_a_slab_atom_Å": 0.2, "wavenumbers_cm-1": "128 201 255 270 339 383 439 472 572 648 734 737 828 853 912 969 1092 1178 1218 1264 1269 1386 1524 2931 2941 2997 3031", "poses_and_their_eV_above_it_on_the_structures_mesh": [["C to 1 Ni and 1 Si (×3)", 0.0], ["C to 1 Ni and 1 Si (×2); C to 1 Si", 0.1], ["C to 1 Ni and 1 Si (×2); C to 1 Si", 0.11], ["C to 1 Si (×3); C to 1 Ni and 2 Si", 0.25], ["C to 1 Ni and 1 Si (×2); C to 1 Si (×2)", 0.38]], "structure_Å": "C1 0.00 0.00 1.25; H2 0.40 -0.77 1.94; C3 0.69 1.24 1.32; C4 1.72 1.43 2.32; H5 1.61 0.80 3.21; C6 2.73 2.35 2.35; H7 3.25 2.42 3.32; C8 3.31 3.21 1.34; H9 3.78 4.10 1.78; Ni(s) 0.78 0.27 -0.73; Si(s) -1.28 -0.69 0.06; Si(s) 0.53 2.56 -0.02; Ni(s) 2.46 3.67 -0.56; Si(s) 4.49 2.54 0.04"}, "run_times": ["a search for a fragment's poses with the learned potential PET-MAD (117 atoms): 622 s on 16 vCPUs (AMD EPYC).", "relaxations with a learned potential, and not DFT (117 atoms): 24 s on one shared H100.", "rev-vdW-DF2 relaxation of a slab, 6 runs (108 to 117 atoms): 33 to 239 s each on 16 vCPUs (AMD EPYC, Intel Xeon).", "rev-vdW-DF2 single point on a slab, with a search for lower electronic states, 4 runs (108 to 117 atoms): 26 to 532 s each on 16 vCPUs (AMD EPYC).", "r²SCAN+rVV10 single point on a slab, with a search for lower electronic states, 2 runs (108 to 117 atoms): 128 to 199 s each on 16 vCPUs (AMD EPYC).", "optB88-vdW single point on a slab, with a search for lower electronic states, 2 runs (108 to 117 atoms): 47 to 86 s each on 16 vCPUs (AMD EPYC).", "RPBE single point on a slab, with a search for lower electronic states, 2 runs (108 to 117 atoms): 45 to 66 s each on 16 vCPUs (AMD EPYC).", "rev-vdW-DF2 force constants of an adsorbate by finite differences in the DFT code, 2 runs (117 atoms): 450 to 509 s each on 16 vCPUs (AMD EPYC)."]}